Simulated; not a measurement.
{"formula": "Sr3LaAl8", "space_group": "R3m", "property": "plasma frequency and Fermi velocity", "method": {"name": "r²SCAN", "program": "The DFT code and BoltzTraP2 26.3.1", "known_error": "In our tests on 28 metals, its plasma frequencies missed the measured ones by 13% in the median and were mostly too high, most of all in the magnets Fe and FeSn, at 1.7 and 2.6 times the measured."}, "notes": ["BoltzTraP2 interpolated the bands from 663 irreducible k-points. The sums over the Fermi surface are at 300 K, without spin–orbit coupling. The plasma frequency is Drude's, unscreened. All electrons are taken to have one mean free path λ, which isn't calculated. Correlations that make electrons heavier are left out."], "values": {"plasma_frequency_eV": 4.02, "rms_fermi_velocity_1e5_m_per_s": 6.0, "resistivity_times_mean_free_path_1e-16_ohm_m2": 18.9, "lowest_plasma_frequency_eV": 3.66, "highest_plasma_frequency_eV": 4.19, "resistivity_times_mean_free_path_along_best_axis_1e-16_ohm_m2": 17.4, "resistivity_times_mean_free_path_along_worst_axis_1e-16_ohm_m2": 22.8}, "structure": {"cell": {"a": 5.82, "c": 28.409}, "sites": [["Sr", "3a", 0, 0, 0], ["Sr", "3a", 0, 0, 0.1245], ["Sr", "3a", 0, 0, 0.4992], ["La", "3a", 0, 0, 0.6242], ["Al", "3a", 0, 0, 0.3119], ["Al", "3a", 0, 0, 0.8119], ["Al", "9b", 0.166, 0.834, 0.8963], ["Al", "9b", 0.168, 0.832, 0.3944]], "relaxed_in": "r²SCAN", "starting_structure": "a calculated one from the Alexandria database"}, "ground_state": {"method": "r²SCAN", "program": "dft", "energy_above_hull_meV_per_atom": 14, "magnetic_order": "none"}, "notes_on_the_results": {"notes": ["The plasma frequency is 4.19 eV in the ab plane and 3.66 along c, with a root mean square of 4.02. On their own k-mesh, these sums have 0.40 states per eV and atom at the Fermi level.", "The resistivity times λ is 17.4 × 10⁻¹⁶ Ω m² in the ab plane and 22.8 along c, with a harmonic mean of 18.9."]}, "run_times": {"this_property": ["r²SCAN single point with band energies (12 atoms, 196 k-points, bands at 35 k-points): 21 s on 4 vCPUs (AMD EPYC).", "r²SCAN single point with band energies, 6 runs (12 atoms, 196 k-points): from 15 s (bands at 98 k-points) to 33 s (bands at 663 k-points) on 16 vCPUs (AMD EPYC), summing to 2.5 min.", "BoltzTraP2, band interpolation and Boltzmann transport, 4 runs (12 atoms, 7 bands): from 4 s (35 irreducible k-points) to 7 s (663 irreducible k-points) on 4 vCPUs (Intel Xeon), summing to 21 s.", "Together these used 42 vCPU-minutes."]}}